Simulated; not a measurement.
{"formula": "FeVO4", "space_group": "Pnc2", "property": "relaxed structure and formation energy", "method": {"name": "r²SCAN+U (U = 2.5 eV on Fe and 1 eV on V)", "program": "dft", "known_error": "On oxides and halides with a U in our tests, it missed measured formation enthalpies by 0.03 eV per atom and volumes by 1% on average. Its competing phases and elements may have used any of our builds. Put on one zero, their energies agreed within 0.13 meV per atom in nine of ten, but about one magnetic run in fifty ended in another state."}, "notes": ["A learned potential took the relaxation's first steps, and DFT finished it. No distortion of lower symmetry was looked for, except any that an order of spins or orbitals brings, so the crystal may be unstable against one.", "The hull is built from a list of measured and predicted phases of these elements, in the same method. Most of those were relaxed by a learned potential and then loosely by DFT, which in a few left the potential's cell as it was.", "The energies of the metals with a U, and of O₂, F₂ and Cl₂, each have a shift that is fitted to measured formation enthalpies.", "A label such as O1 counts that element's sites, in the structure's order.", "The formation energy is relative to Fe's fitted energy, V's fitted energy and O₂'s fitted energy.", "In our tests on oxides, the gap in r²SCAN with a U missed measured ones by 0.5 eV on average, and was about as often too wide as too narrow.", "r²SCAN+U can choose the wrong magnetic order, or give one to a crystal that really has none."], "values": {"formation_energy_eV_per_atom": -2.039, "energy_above_hull_meV_per_atom": 33, "band_gap_eV": 1.9, "gap_is_direct": false, "least_direct_gap_eV": 2.09, "density_g_per_cm3": 4.7, "volume_Å3_per_atom": 10.05, "magnetic_order": "antiferromagnetic", "kind_of_order_is_decided_in_this_method": true, "net_moment_μB_per_formula_unit": 0.0, "dimensions_of_bonding": 3, "is_polar": true, "nearest_neighbours_Å": {"V–O": 1.71, "Fe–O": 1.99}, "neighbours": {"Fe": "6 O (2 at 1.99, 2 at 2.00 and 2 at 2.05 Å) [FeO₆ octahedron, angles 79 to 104°]", "V": "6 O (2 at 1.71, 2 at 1.83 and 2 at 2.21 Å) [VO₆ octahedron, uneven bonds, angles 74 to 105°]", "O1": "1 V at 1.83 Å and 2 Fe at 1.99 and 2.05 Å", "O2": "2 V at 1.71 and 2.21 Å and 1 Fe at 2.00 Å"}, "shortest_distances_of_other_pairs_Å": {"Fe–V": 3.13, "Fe–Fe": 3.58, "V–V": 3.58}, "lowest_mixture_of_other_formulas": [{"formula": "Fe2V4O13", "space_group": "P2_1/c", "share_of_atoms": 0.792, "formation_energy_eV_per_atom": -2.169, "structure_is_from": "the Materials Project"}, {"formula": "Fe2O3", "space_group": "R-3c", "share_of_atoms": 0.208, "formation_energy_eV_per_atom": -1.703, "structure_is_from": "the Materials Project"}], "energy_above_that_mixture_meV_per_atom": 33}, "measured": ["Measured on FeVO4 (phase I, P-1): band gap 2.1 eV.", "Measured on FeVO4 (P-1): density 3650 kg/m³.", "Measured on FeVO4 (phase not stated): density 3.65 g/cm³ (crystalline phase).", "Measured on FeVO4 (P-1): formation enthalpy -277.72 kcal/mol, or -2.0072 eV/atom (298 K).", "Measured on FeVO4 (P-1): formation enthalpy -277.72 kcal/mol (298 K).", "Measured on FeVO4 (P-1): optical gap 2.1 eV.", "Measured on VFeO4 (Cmcm): volume 11.86 Å³/atom (diffraction)."], "structure": {"cell": {"a": 4.815, "b": 4.469, "c": 5.604}, "sites": [["Fe", "2a", 0, 0, 0], ["V", "2b", 0.5, 0, 0.3571], ["O", "4c", 0.1881, 0.2143, 0.2801], ["O", "4c", 0.3429, 0.7465, 0.5428]], "relaxed_in": "r²SCAN+U (U = 2.5 eV on Fe and 1 eV on V)", "before_relaxation": {"source": "a calculated one from the Open Quantum Materials Database", "space_group": "Pnc2", "cell": {"a": 4.833, "b": 4.449, "c": 5.559}, "sites": [["Fe", "2a", 0, 0, 0], ["V", "2b", 0.5, 0, 0.3477], ["O", "4c", 0.1861, 0.2182, 0.2802], ["O", "4c", 0.3408, 0.7445, 0.5459]]}}, "notes_on_the_results": {"notes": ["Through its 6 O, Fe shares edges with 2 V, and corners with 4 Fe (Fe–O–Fe 125°) and 4 V. Through its 6 O, V shares edges with 2 Fe, and corners with 4 Fe and 4 V (V–O–V 131°).", "Another structure of this formula, a measured one (COD 1525160) in space group P-1, lies 33 meV per atom below the crystal. That structure has a formation energy of −2.071 eV per atom and 13.0 Å³ per atom, and is listed with 36 atoms in its primitive cell. On its own mesh of k-points, that structure's gap is 2.6 eV in r²SCAN+U (a full calculation may find another magnetic order, and a gap that differs by about 1 eV).", "Occupations of the d shells' natural orbitals, out of 1 for each spin, with U = 2.5 eV on Fe and 1 eV on V: Fe, majority 0.99 × 3, 0.98 × 2 and minority 0.26, 0.24, 0.11, 0.09, 0.08; V, majority 0.37, 0.36, 0.31, 0.29 × 2 and minority 0.37, 0.34, 0.29, 0.26 × 2.", "The band gap is indirect, from a point near k = (0.3, 0.08, 0.5) to Γ. The least direct gap lies at a point near k = (0.24, 0.08, 0.5). Here k is in the reciprocal axes of the conventional cell."]}, "run_times": {"relaxation_and_ground_state": ["The learned potential PET-OMat, first guess at the structure, which DFT may not use (12 atoms): 11 s on 4 vCPUs (AMD EPYC).", "r²SCAN+U single point, 17 runs: from 7 s (12 atoms, 48 k-points, light settings) to 38 s (12 atoms, 300 k-points, spin-polarised) on 4 vCPUs (AMD EPYC), summing to 4.4 min.", "r²SCAN+U single point (12 atoms, 300 k-points, spin-polarised): 18 s on 16 vCPUs (AMD EPYC).", "r²SCAN+U relaxation (12 atoms, 72 k-points, spin-polarised, 6 steps): 27 s on 4 vCPUs (AMD EPYC).", "r²SCAN+U relaxation (12 atoms, 72 k-points, spin-polarised, 5 steps): 12 s on 16 vCPUs (AMD EPYC).", "r²SCAN+U single point with band energies, 3 runs (12 atoms, 300 k-points, spin-polarised): from 16 s (bands at 20 k-points) to 23 s (bands at 167 k-points) on 16 vCPUs (AMD EPYC), summing to 56 s.", "Together these used 43 vCPU-minutes."]}}